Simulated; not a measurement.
{"material": "A free film of polar orthorhombic (Pca2₁) HfO2 with (001) faces, 12 layers of cations thick, in a 1×2 cell, at its crystal's own lattice, with 1 × (O²⁻ added on the polarisation's positive face and O²⁻ taken off on its negative one) in the cell", "series": ["A free film of polar orthorhombic (Pca2₁) HfO2 with (001) faces, in a 1×2 cell, at its crystal's own lattice, with 1 × (O²⁻ added on the polarisation's positive face and O²⁻ taken off on its negative one) in the cell. What changes is the thickness.", "A free film of a compound in the phase polar orthorhombic (Pca2₁) with (001) faces, 12 layers of cations thick, in a 1×2 cell, at its crystal's own lattice, with 1 × (O²⁻ added on the polarisation's positive face and O²⁻ taken off on its negative one) in the cell. What changes is the compound."], "method": "Plane-wave PAW DFT in VASP 6.6.1, with static nuclei and a 600 eV cutoff, on a neutral periodic film of Hf48O96 with 14 Å of vacuum and a dipole correction. It was cut from the crystal's r²SCAN+rVV10 structure (indexed on a cell of 5.225, 5.015 and 5.038 Å at 90.0°, 90.0° and 90.0°), with a face of 5.015 × 10.449 Å at 90.0°. Energies are on a 2×1 k-mesh that is shifted off Γ. Levels are on a 2×1 one with Γ, which can miss a band's edge, and so are HSE06's energies, as differences from r²SCAN+rVV10's. One-shot HSE06 is HSE06's energy and levels on r²SCAN+rVV10's orbitals, without self-consistency. There is no vibrational energy, substrate or electrode. The learned potential PET-MAD, with an electrostatic term of ours, relaxed 826 arrangements of a face on 1 cut of the crystal, with the inside held, and then 48 whole films. It also relaxed 13 starts made from the forms that like films take at another thickness or strain, in a smaller cell or in a like compound. With steps from PET-MAD, r²SCAN+rVV10 relaxed 6 structures, and this is the lowest that keeps the phase. The others ended +0.00, +0.05, +0.10, +0.10 and +0.11 eV from it. No larger cell was searched, and no other phase unless this film or a like one fell into it. Its cations were cut only as they can be in the face's smallest cell. Every atom was free, with no symmetry. The other functionals' values are single points on that structure and on its crystal's. By our own marks, a film keeps its phase if at most a twentieth of its middle layers' bonds break, as few are new, and as vectors they lie within 0.35 Å of the crystal's on average. A bond that moves by over 1.2 Å counts as broken.", "known_errors": ["We have no measured energy for this sort of ending.", "The crystals' ionisation energies in HSE06, one-shot or self-consistent, against 9 from photoemission on oxides and GaN: 7% off on average (our mark is 10%), and 3 are too large in size; the changes between them are 71% off (mark 50%), and 24 of 27 go the right way. This missed our marks.", "A search with twice the effort, from another seed, found a lower form, by over 0.02 J/m², in 3 of 34 films with an ending or moved ions that keep their phase. The largest gain was 0.09 J/m², or 8% of their mean surface energy.", "The records give the forms so found, but a film with no such start may have missed as much.", "In PBEsol, Quantum ESPRESSO's energies for each area differ from VASP's by 1.1% on average, in 82 of our bare films.", "On average over the 348 of our bare HfO2 films that had both, one-shot HSE06 differs from self-consistent HSE06 by 0.3% in the energy for each area, +0.05 eV (+0.6%) in the ionisation energy and +0.13 eV (+2.5%) in the gap.", "Another code, our DFT code, with its own PAW files, puts the polar, antipolar and tetragonal crystals' r²SCAN+rVV10 energies over the monoclinic's within 2.1 meV per cation of VASP's, and within 3.5%."], "doubts": ["Some of these results are doubtful; see the notes after them."], "thickness_at_the_crystal's_density_nm": 3.02, "r²SCAN+rVV10_phase": "Of the 140 bonds that its middle has as cut, it has broken 0, and it has made 0 new. As vectors they lie 0.03 Å from the crystal's. The coordination there is 6.8. So it keeps its phase.", "energies": {"about": "The film's energy over that of its crystal, for the area of its two faces, so it's their mean.", "surface_energy_J_per_m2": {"r²SCAN+rVV10": 2.352, "r²SCAN": 2.069, "PBEsol": 1.941, "LDA": 2.24, "one-shot HSE06": 1.895, "spread_as_percent_of_the_main_value": 19}, "the_compound's_usual_phase": "monoclinic (P2₁/c)", "the_film's_energy_over_that_phase's_crystal_meV_per_cation": {"r²SCAN+rVV10": 365.4, "r²SCAN": 343.6, "PBEsol": 324.5, "LDA": 353.9, "one-shot HSE06": 330.1}, "its_own_crystal's_part_of_that_meV_per_cation": {"r²SCAN+rVV10": 44.8, "r²SCAN": 61.7, "PBEsol": 60.0, "LDA": 48.6, "one-shot HSE06": 71.9}, "energy_of_the_change_from_the_bare_film_eV": {"for": "each pair of charges", "r²SCAN+rVV10": 1.393, "r²SCAN": 2.167, "PBEsol": 1.796, "LDA": 1.195, "one-shot HSE06": 2.677, "methods_agree_on_the_sign": "yes"}}, "r²SCAN+rVV10_stress": {"about": "The film's stress beyond its crystal's, as the mean of its two faces. It's positive where a face would shrink, and x is along the cell's first axis.", "surface_stress_N_per_m": {"xx": 0.34, "yy": 2.03, "xy": -1.57}}, "r²SCAN+rVV10_polarisation": {"the_crystal's_bound_charge_by_formal_charges": "1.82 e on each face of the cell (56 μC/cm²), positive on the bottom", "opposite_charge_of_the_moved_ions_e": 2, "cations'_mean_shift_against_the_anions_along_x_y_and_the_normal_A": {"in_the_crystal": [0.0, 0.0, -0.287], "in_the_film's_middle": [0.001, 0.0, -0.312]}, "about_that_shift": "The film's is the crystal's, plus the mean change in each middle cation's offset from the centre of the 8 anions that are its nearest in the unstrained crystal.", "that_shift_in_the_middle_along_the_crystal's_as_percent_of_it": 109}, "levels_eV": {"the_top's_vacuum_over_the_bottom's": {"r²SCAN+rVV10": -0.02, "r²SCAN": -0.03, "PBEsol": 0.01, "LDA": 0.04}, "about_the_edges": "Against the vacuum beside each face. The film's own edges are its last filled and first empty levels, wherever in the film they lie. The crystal's edges are those of the bulk, placed by the mean potential at the middle layers' cations, so they leave out surface states and confinement.", "the_film's_own_edges": {"r²SCAN+rVV10": {"top": {"ionisation_energy": 7.54, "electron_affinity": 3.72}, "bottom": {"ionisation_energy": 7.58, "electron_affinity": 3.77}, "gap": 3.82}, "one-shot HSE06": {"top": {"ionisation_energy": 8.28, "electron_affinity": 3.32}, "bottom": {"ionisation_energy": 8.33, "electron_affinity": 3.36}, "gap": 4.96}}, "the_crystal's_edges": {"r²SCAN+rVV10": {"top": {"ionisation_energy": 7.74, "electron_affinity": 2.73}, "bottom": {"ionisation_energy": 7.79, "electron_affinity": 2.78}, "gap": 5.01}, "one-shot HSE06": {"top": {"ionisation_energy": 8.5, "electron_affinity": 2.22}, "bottom": {"ionisation_energy": 8.54, "electron_affinity": 2.27}, "gap": 6.27}}}, "r²SCAN+rVV10_structure": {"about": "Coordinations are Hoppe's effective ones, with their weighted bond lengths. An anion's charge is Bader's, with its hydrogens'. A face's anions are those down to 1.2 Å under its outer layer of cations.", "space_group_within_0.05_A": "P1", "its_cut_leaves_two_like_faces": false, "the_crystal": {"coordination": 6.8, "bond_A": 2.131, "bader_charge_e": 2.66, "anions": ["8 O on 3 cations at 2.10 Å, -1.32 e", "8 O on 4 cations at 2.17 Å, -1.34 e"]}, "layers_of_cations_from_the_top": {"coordination": [4.8, 6.3, 6.7, 6.8, 6.8, 6.8, 6.8, 6.8, 6.8, 6.9, 6.6, 4.8], "bond_A": [2.039, 2.124, 2.129, 2.131, 2.131, 2.132, 2.132, 2.132, 2.132, 2.138, 2.124, 2.031], "bader_charge_e": [2.56, 2.65, 2.66, 2.66, 2.66, 2.66, 2.66, 2.66, 2.66, 2.66, 2.65, 2.57]}, "spacings_between_them_A": [2.701, 2.532, 2.519, 2.518, 2.518, 2.518, 2.516, 2.516, 2.493, 2.485, 2.551], "their_changes_from_the_crystal's_percent": [7.2, 0.5, 0.0, -0.1, 0.0, 0.0, -0.1, -0.1, -1.0, -1.3, 1.3], "each_face's_anions_and_any_foreign_ones_inside": {"top": ["4 O on 2 cations at 1.96 Å, -1.23 e", "3 O on 3 cations at 2.14 Å, -1.34 e"], "bottom": ["5 O on 2 cations at 1.98 Å, -1.26 e", "2 O on 4 cations at 2.23 Å, -1.37 e"]}, "cell_A": [[5.015, 0.0, 0.0], [0.0, 10.449, 0.0], [0.0, 0.0, 44.3]], "fractional_positions": {"O": "0.6538 0.9288 0.8419; 0.0892 0.1593 0.8399; 0.5527 0.3745 0.8378; 0.7400 0.6585 0.8334; 0.1780 0.9105 0.8006; 0.0862 0.4257 0.7977; 0.5844 0.1299 0.7936; 0.4953 0.6231 0.7829; 0.6748 0.8700 0.7828; 0.0836 0.1501 0.7811; 0.5557 0.3673 0.7790; 0.9352 0.5706 0.7413; 0.0871 0.8205 0.7398; 0.0717 0.3258 0.7367; 0.9485 0.0598 0.7341; 0.4704 0.1338 0.7294; 0.5403 0.8845 0.7255; 0.4557 0.6305 0.7247; 0.5441 0.3843 0.7242; 0.9207 0.6871 0.6837; 0.9273 0.1867 0.6812; 0.0774 0.4350 0.6811; 0.0688 0.9322 0.6803; 0.4545 0.1188 0.6695; 0.5403 0.8683 0.6684; 0.4602 0.6182 0.6683; 0.5434 0.3685 0.6680; 0.9270 0.5662 0.6254; 0.9263 0.0652 0.6249; 0.0771 0.8146 0.6248; 0.0757 0.3158 0.6245; 0.4595 0.1323 0.6119; 0.5451 0.8820 0.6116; 0.4615 0.6326 0.6115; 0.5449 0.3823 0.6114; 0.0781 0.9358 0.5682; 0.0787 0.4360 0.5682; 0.9285 0.6856 0.5681; 0.9279 0.1857 0.5681; 0.4608 0.1189 0.5548; 0.5455 0.8689 0.5547; 0.4616 0.6188 0.5547; 0.5459 0.3691 0.5546; 0.9279 0.0652 0.5114; 0.0788 0.8154 0.5114; 0.0788 0.3153 0.5113; 0.9283 0.5654 0.5113; 0.5457 0.8822 0.4979; 0.4612 0.6323 0.4978; 0.4609 0.1321 0.4978; 0.5457 0.3822 0.4978; 0.9274 0.1862 0.4547; 0.9279 0.6862 0.4546; 0.0794 0.9364 0.4546; 0.0790 0.4361 0.4545; 0.5466 0.8692 0.4410; 0.4610 0.6191 0.4410; 0.5459 0.3695 0.4410; 0.4614 0.1193 0.4409; 0.0831 0.3134 0.3982; 0.0817 0.8148 0.3981; 0.9266 0.5646 0.3979; 0.9296 0.0664 0.3977; 0.5483 0.8821 0.3842; 0.4605 0.6324 0.3842; 0.5492 0.3822 0.3839; 0.4648 0.1317 0.3839; 0.0833 0.4359 0.3431; 0.0903 0.9427 0.3430; 0.9229 0.6898 0.3421; 0.9334 0.1857 0.3394; 0.4545 0.6219 0.3278; 0.5536 0.8718 0.3271; 0.5426 0.3686 0.3268; 0.4667 0.1221 0.3268; 0.8891 0.5486 0.2911; 0.0897 0.8175 0.2901; 0.0807 0.3125 0.2842; 0.9156 0.0616 0.2830; 0.4208 0.6264 0.2722; 0.5253 0.8859 0.2707; 0.5393 0.3813 0.2692; 0.4506 0.1345 0.2680; 0.8747 0.7010 0.2475; 0.0519 0.4461 0.2302; 0.9180 0.1917 0.2295; 0.0482 0.9302 0.2268; 0.4335 0.6344 0.2155; 0.5196 0.8749 0.2140; 0.5163 0.3826 0.2095; 0.4415 0.1313 0.2083; 0.9673 0.6670 0.1841; 0.9055 0.0753 0.1735; 0.0248 0.3547 0.1699; 0.4619 0.5810 0.1581; 0.3961 0.8744 0.1581", "Hf": "0.4972 0.7956 0.8181; 0.8895 0.0349 0.8163; 0.3135 0.2645 0.8130; 0.7280 0.4947 0.8113; 0.2640 0.9893 0.7568; 0.7667 0.2254 0.7546; 0.2865 0.4837 0.7537; 0.7307 0.7378 0.7496; 0.2727 0.2676 0.6973; 0.2673 0.7693 0.6966; 0.7348 0.5133 0.6963; 0.7351 0.0172 0.6960; 0.7329 0.7344 0.6399; 0.7360 0.2343 0.6397; 0.2690 0.9837 0.6396; 0.2715 0.4836 0.6395; 0.7354 0.5172 0.5829; 0.7347 0.0171 0.5829; 0.2713 0.7669 0.5828; 0.2714 0.2671 0.5828; 0.2714 0.9840 0.5260; 0.7353 0.7340 0.5260; 0.7353 0.2341 0.5260; 0.2719 0.4841 0.5260; 0.7351 0.0171 0.4692; 0.7356 0.5174 0.4691; 0.2719 0.2674 0.4691; 0.2721 0.7672 0.4691; 0.7363 0.2347 0.4126; 0.2719 0.9835 0.4123; 0.7366 0.7338 0.4123; 0.2721 0.4844 0.4122; 0.2732 0.2666 0.3560; 0.7358 0.0171 0.3557; 0.2737 0.7685 0.3553; 0.7339 0.5200 0.3552; 0.2578 0.4829 0.3007; 0.2624 0.9894 0.3004; 0.7335 0.2338 0.2981; 0.7355 0.7309 0.2980; 0.2473 0.7696 0.2457; 0.7072 0.5277 0.2438; 0.2709 0.2793 0.2417; 0.7064 0.0140 0.2415; 0.7734 0.2415 0.1895; 0.2346 0.9866 0.1878; 0.2010 0.5102 0.1863; 0.5998 0.7320 0.1788"}}, "notes_on_the_results": {"doubts": ["The bare film leaves this phase, so the energy of the change from it includes that, and is only rough. "]}, "run_times": ["a crystal's r²SCAN+rVV10 relaxation in VASP, with steps from PET-MAD (12 atoms): 430 s on 8 vCPUs (AMD EPYC).", "a search of the faces with the learned potential PET-MAD, 5 runs (72 to 144 atoms): 397 to 867 s each on 16 vCPUs (AMD EPYC, Intel Xeon).", "a film's r²SCAN+rVV10 relaxation in VASP, with steps from PET-MAD, 21 runs (72 to 144 atoms): 1,087 to 8,194 s each on 32 vCPUs (AMD EPYC, Intel Xeon).", "relaxations with the learned potential PET-MAD, 5 runs (72 to 144 atoms): 62 to 138 s each on 8 vCPUs (AMD EPYC, Intel Xeon).", "a film's single points in VASP, in r²SCAN+rVV10, r²SCAN, PBEsol and the LDA, with Bader's charges by critic2, 2 runs (72 to 144 atoms): 1,334 to 6,177 s each on 32 vCPUs (Intel Xeon).", "a film's one-shot HSE06 single point in VASP, after one in r²SCAN+rVV10 (144 atoms): 2,893 s on 32 vCPUs (AMD EPYC).", "a crystal's single points in VASP, in r²SCAN+rVV10, r²SCAN, PBEsol and the LDA, with Bader's charges by critic2, 3 runs (12 to 24 atoms): 144 to 327 s each on 8 vCPUs (AMD EPYC).", "a crystal's one-shot HSE06 single point in VASP, after one in r²SCAN+rVV10, 4 runs (12 to 24 atoms): 109 to 200 s each on 8 vCPUs (AMD EPYC).", "a crystal's r²SCAN+rVV10 relaxation in VASP, with steps from PET-MAD (12 atoms): 473 s on 16 vCPUs (AMD EPYC).", "a crystal's single points in VASP, in r²SCAN+rVV10, r²SCAN, PBEsol and the LDA, with Bader's charges by critic2 (12 atoms): 176 s on 16 vCPUs (AMD EPYC).", "a film's relaxation in VASP, with steps from PET-MAD, with no result, 6 runs: 2,450 to 8,593 s each on 32 vCPUs (AMD EPYC, Intel Xeon).", "a film's one-shot HSE06 single point in VASP, after one in r²SCAN+rVV10 (72 atoms): 1,408 s on 16 vCPUs (AMD EPYC)."]}